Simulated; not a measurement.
{"formula": "Ti3SnO8", "space_group": "P2", "property": "Bader charges", "method": {"name": "r²SCAN, with Bader's analysis of the density", "program": "our DFT code", "known_error": "In our tests on over 100 crystals, our DFT code's and VASP's mean charges of an element differed by 0.01 e in the median, and by about 0.3 e at most, in perchlorates, where our DFT code's match a calculation with all the electrons."}, "notes": ["Sites are numbered by element in the order of the structure's list, and are given only where an element's atoms differ by 0.05 e or more.", "A Bader charge is not an oxidation state: in a salt it's usually smaller, and in an alloy it also counts how the atoms share the space.", "Our own script averages the atoms' charges, and gives any maximum of the density on a bond between two like atoms of a non-metal or metalloid to those atoms.", "The values leave out spin–orbit coupling.", "The remaining notes are on the crystal's structure and ground state.", "The gap in r²SCAN is typically 20 to 30% too narrow, by our tests."], "values": {"mean_charges_e": {"Ti": 2.37, "Sn": 2.62, "O": -1.22}, "charges_of_unlike_sites_e": {"O1": -1.24, "O2": -1.19, "O3": -1.22, "O4": -1.22}, "mean_basin_volumes_Å3": {"Ti": 7.0, "Sn": 9.7, "O": 12.1}}, "structure": {"cell": {"a": 4.599, "b": 5.589, "c": 4.97, "beta": 90.49}, "sites": [["Ti", "1a", 0, 0, 0], ["Ti", "1b", 0, 0.658, 0.5], ["Ti", "1c", 0.5, 0.5131, 0], ["Sn", "1d", 0.5, 0.1578, 0.5], ["O", "2e", 0.2188, 0.9296, 0.6772], ["O", "2e", 0.2324, 0.7054, 0.175], ["O", "2e", 0.2651, 0.2091, 0.155], ["O", "2e", 0.2694, 0.4453, 0.6739]], "relaxed_in": "r²SCAN", "starting_structure": "a calculated one from the Alexandria database"}, "ground_state": {"method": "r²SCAN", "program": "our DFT code", "energy_above_hull_meV_per_atom": 23, "magnetic_order": "none"}, "run_times": {"this_property": ["Our DFT code, r²SCAN single point with Bader charges (12 atoms, 300 k-points): 28 s on 4 vCPUs (AMD EPYC)."]}}